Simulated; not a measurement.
{"material": "amorphous SiO₂/largely crystalline HfO₂ with an oxide layer of 75% Po and 25% Lu", "family": "dipole layers between amorphous silica and largely crystalline hafnia", "design": {"dopant": "Lu", "codopant": "Po", "share": 75}, "added_cations_1e14_per_cm2": {"Lu": 1.81, "Po": 5.44}, "method": "Learned potentials made this structure. NEP89 quenched the two films, and PET-MAD relaxed them, and then, with every mass set to 25 u, melted the middle of the stack at 5000 K, held it at 3200 K for 4.5 ps, cooled it to 1400 K in 9 ps and then to 100 K, and relaxed it. r²SCAN at 500 eV (PAW, Γ point, dipole correction) then relaxed it for up to 12 steps, towards 0.12 eV/Å. Atoms tagged 0 stayed where the potentials put them, and those tagged 2 moved as one body. The undoped stacks' and crystalline oxides' values were calculated beforehand in the DFT code, with the same PAW files. A threshold shift is the vacuum step of a blank, which is the same stack with a layer of HfO₂, less this stack's.", "check_against_measurements": "This method missed its check: for six elements, differences between mean shifts were 0.32 V off, where 0.25 was allowed and predicting no change gives 0.44. That supports a large change's direction, and not its size. The other quantities are unchecked. No measured shift was compared for Lu. No measured shift was compared for Po.", "limits": "There is no silicon channel, gate metal or fixed charge, and the layer was put at the interface by hand. The potentials have no explicit long-range electrostatics. PET-MAD's energies favour large dipoles more than r²SCAN's do, so it probably exaggerates differences between layers. The slab's free faces can set its gap. The melt's height is fixed by an assumed volume for each oxide, which the added thickness mostly repeats.", "note": "This is one small glass. Its step scatters from glass to glass by 0.6 to 1.2 V, depending on the layer, so only the mean of many is a prediction. A state's shares are as the DFT code divides it among the atoms, and another division would give other shares.", "zero_of_the_shifts": "The blank only adds HfO₂ to HfO₂, which should shift nothing, yet its vacuum step lies 0.26 ± 0.05 V from that of the stack with no layer, for an unknown cause. So the zero of these shifts is unsure by about that much, and those from the blank were mostly more negative than the measured ones.", "threshold_shift_of_all_cells_V": {"mean": -0.796, "standard_error": 0.071, "cells": 125, "mean_from_the_stack_with_no_layer": -0.527}, "r2SCAN": {"vacuum_step_hafnia_less_silica_eV": -0.084, "slab_gap_eV": 2.313, "highest_filled_state_shares": {"O": 0.81, "Si": 0.03, "Hf": 0.0, "Lu": 0.03, "Po": 0.13}, "lowest_empty_state_shares": {"O": 0.49, "Si": 0.03, "Hf": 0.0, "Lu": 0.0, "Po": 0.48}, "threshold_shift_V": -1.618, "largest_force_left_eV_per_angstrom": 0.092, "dopants": {"Lu": {"effective_coordination_number": 4.61, "oxygen_bond_angstrom": 2.148, "share_of_its_oxygens_on_Si": 0.55, "share_of_its_oxygens_on_Hf": 0.27}, "Po": {"effective_coordination_number": 3.7, "oxygen_bond_angstrom": 2.073, "share_of_its_oxygens_on_Si": 0.6, "share_of_its_oxygens_on_Hf": 0.2}}, "Si_O_Si_bridges": 38, "oxygens_on_one_Si": 20, "O_O_bonds": 0}, "structure_from_the_learned_potentials": {"cell_angstrom": [10.5, 10.5, 29.0], "elements": "O O O O O Si Si Si Si O Si Si O O O O O O O O Si Si O O Si Si O O O O Si O O Si Si O O Si O O Si Si Si Si O Si O O O O O O Si Si O O O Si O O O O O Si O O O O O Si O O Hf O Hf Hf Hf Hf O O O O O O O O O O O Hf O O O O O O O O O O O O O O Hf Hf Hf O O O O O Hf Hf Hf O O O O O Hf Hf Hf Hf Hf Hf O Hf O Hf Hf O O O O O Hf Hf O O Hf O O O Lu O O O Po O O O Po O O O O O Lu O Po Po O O Po O Po", "tags": "01101001111001001110010101100011110000111111101110000111000000000011100122111121112121122122212112121221121221212121121212212222112211112122211211111111111111111111111", "positions_angstrom": [[1.5, 6.109, 8.458], [0.163, 5.055, 12.958], [9.382, 10.256, 19.786], [9.453, 1.032, 5.131], [1.608, 7.386, 11.643], [4.208, 8.184, 6.136], [9.647, 2.476, 5.926], [5.42, 7.482, 12.869], [1.236, 8.648, 12.663], [3.788, 9.625, 10.608], [8.831, 4.381, 8.816], [3.072, 6.487, 8.325], [7.533, 4.379, 7.828], [2.364, 4.83, 11.432], [8.498, 3.562, 5.513], [2.8, 2.696, 7.45], [2.243, 1.189, 9.766], [4.899, 3.233, 10.324], [7.678, 9.156, 15.039], [9.347, 2.106, 7.489], [7.524, 4.675, 6.241], [1.041, 4.039, 12.134], [7.769, 8.031, 7.57], [4.055, 6.662, 12.429], [6.704, 9.218, 7.6], [10.451, 6.006, 8.286], [10.319, 8.554, 13.364], [3.265, 4.152, 5.366], [8.193, 6.123, 5.857], [9.105, 8.671, 5.33], [2.708, 0.275, 11.091], [2.495, 2.755, 16.087], [9.356, 0.857, 9.622], [9.47, 2.118, 10.732], [9.963, 10.041, 5.643], [0.976, 9.902, 5.123], [5.645, 8.907, 6.415], [2.952, 1.328, 8.315], [5.886, 8.423, 11.606], [5.196, 8.47, 14.172], [4.588, 4.985, 16.367], [6.19, 9.626, 14.881], [9.502, 1.574, 16.401], [2.87, 6.442, 11.35], [10.103, 4.485, 7.766], [2.338, 2.895, 5.894], [8.792, 1.63, 12.051], [3.527, 6.622, 9.87], [9.305, 5.839, 9.486], [3.351, 7.867, 7.489], [0.69, 3.065, 5.762], [9.98, 10.101, 7.265], [4.397, 5.188, 6.004], [5.4, 9.491, 10.502], [5.946, 9.052, 9.028], [6.474, 6.349, 13.225], [5.934, 4.643, 5.801], [2.359, 10.478, 5.738], [3.961, 5.355, 7.573], [3.424, 9.337, 5.316], [2.252, 0.192, 7.37], [2.692, 1.472, 5.144], [4.458, 0.77, 8.579], [8.807, 7.499, 6.463], [10.143, 7.243, 7.326], [4.354, 6.725, 5.389], [1.441, 9.979, 11.72], [0.358, 2.997, 11.063], [8.54, 3.276, 9.942], [9.003, 0.622, 8.046], [7.481, 0.161, 7.617], [2.417, 8.634, 13.806], [4.003, 4.979, 23.448], [5.153, 3.228, 23.873], [8.255, 8.472, 19.695], [5.596, 3.206, 18.468], [0.318, 6.746, 18.428], [0.342, 10.165, 18.399], [10.403, 3.237, 23.877], [1.61, 10.235, 20.225], [4.127, 6.661, 19.934], [1.58, 3.296, 20.184], [2.711, 3.235, 23.824], [4.171, 4.984, 18.014], [5.474, 4.979, 22.059], [8.152, 1.669, 15.568], [3.347, 5.242, 15.329], [5.473, 8.48, 22.056], [10.4, 10.236, 23.872], [5.579, 10.127, 18.441], [7.958, 10.235, 23.822], [8.0, 8.484, 21.865], [5.474, 1.482, 22.054], [4.174, 1.376, 17.872], [2.709, 10.232, 23.819], [9.592, 8.395, 17.959], [1.585, 6.676, 20.131], [2.753, 1.487, 21.864], [9.354, 3.234, 19.998], [2.751, 8.486, 21.86], [6.846, 3.188, 20.222], [5.15, 10.231, 23.869], [5.148, 6.729, 23.871], [6.891, 6.763, 20.195], [5.598, 6.767, 18.452], [1.339, 10.237, 22.346], [2.868, 1.452, 19.714], [8.002, 4.983, 21.867], [10.399, 6.733, 23.873], [5.285, 3.501, 16.391], [7.957, 6.738, 23.822], [6.833, 8.46, 18.257], [6.592, 3.231, 22.347], [8.118, 1.497, 19.76], [1.342, 3.238, 22.348], [4.301, 8.426, 18.154], [9.417, 6.796, 19.957], [8.003, 1.486, 21.866], [6.866, 10.207, 20.188], [7.96, 3.235, 23.824], [2.916, 4.971, 19.69], [4.001, 8.48, 23.445], [9.252, 8.484, 23.45], [8.233, 5.023, 19.75], [6.588, 6.731, 22.348], [9.255, 4.983, 23.451], [2.707, 6.736, 23.815], [4.006, 1.481, 23.448], [1.598, 8.542, 18.354], [0.234, 3.312, 18.519], [6.59, 10.232, 22.347], [0.223, 8.486, 22.06], [1.361, 1.482, 18.38], [5.443, 6.35, 16.425], [6.66, 1.454, 18.327], [4.086, 3.17, 19.815], [9.255, 1.486, 23.451], [3.018, 8.476, 19.766], [0.225, 1.49, 22.06], [2.752, 4.981, 21.862], [1.337, 6.735, 22.344], [1.552, 4.961, 18.126], [4.124, 10.285, 19.881], [0.223, 4.985, 22.058], [3.967, 3.199, 12.25], [6.738, 4.936, 18.4], [10.226, 0.101, 16.368], [3.374, 1.271, 12.131], [3.974, 1.272, 15.796], [9.01, 6.531, 15.088], [9.588, 5.054, 18.19], [6.104, 0.475, 10.796], [6.002, 1.933, 9.375], [1.027, 7.388, 16.146], [10.441, 2.926, 16.322], [9.286, 1.698, 18.041], [5.905, 0.495, 14.052], [2.594, 10.214, 16.125], [9.622, 8.554, 15.384], [5.451, 10.055, 16.322], [8.564, 5.939, 13.287], [2.881, 8.182, 15.738], [5.488, 3.19, 13.554], [8.206, 4.093, 13.966], [1.451, 4.224, 15.251], [1.904, 3.28, 13.364], [7.297, 2.218, 13.677]]}, "structure_after_r2SCAN": {"cell_angstrom": [10.5, 10.5, 29.0], "elements": "O O O O O Si Si Si Si O Si Si O O O O O O O O Si Si O O Si Si O O O O Si O O Si Si O O Si O O Si Si Si Si O Si O O O O O O Si Si O O O Si O O O O O Si O O O O O Si O O Hf O Hf Hf Hf Hf O O O O O O O O O O O Hf O O O O O O O O O O O O O O Hf Hf Hf O O O O O Hf Hf Hf O O O O O Hf Hf Hf Hf Hf Hf O Hf O Hf Hf O O O O O Hf Hf O O Hf O O O Lu O O O Po O O O Po O O O O O Lu O Po Po O O Po O Po", "tags": "01101001111001001110010101100011110000111111101110000111000000000011100122111121112121122122212112121221121221212121121212212222112211112122211211111111111111111111111", "positions_angstrom": [[1.5, 6.109, 8.458], [0.02, 5.09, 12.751], [9.192, 10.042, 19.47], [9.453, 1.032, 5.131], [1.483, 7.361, 11.436], [4.208, 8.184, 6.136], [9.647, 2.476, 5.926], [5.288, 7.338, 12.762], [1.089, 8.594, 12.484], [3.73, 9.618, 10.561], [8.822, 4.376, 8.828], [3.072, 6.487, 8.325], [7.533, 4.379, 7.828], [2.242, 4.814, 11.276], [8.498, 3.562, 5.513], [2.8, 2.696, 7.45], [2.238, 1.212, 9.757], [4.87, 3.159, 10.338], [7.512, 9.054, 14.757], [9.347, 2.106, 7.489], [7.524, 4.675, 6.241], [0.926, 4.049, 12.007], [7.769, 8.031, 7.57], [3.876, 6.574, 12.395], [6.704, 9.218, 7.6], [10.448, 6.005, 8.297], [10.16, 8.448, 13.147], [3.265, 4.152, 5.366], [8.193, 6.123, 5.857], [9.105, 8.671, 5.33], [2.636, 0.246, 11.068], [2.319, 2.558, 15.856], [9.326, 0.83, 9.61], [9.446, 2.086, 10.712], [9.963, 10.041, 5.643], [0.976, 9.902, 5.123], [5.645, 8.907, 6.415], [2.952, 1.328, 8.315], [5.777, 8.309, 11.525], [5.036, 8.313, 14.047], [4.468, 4.774, 16.08], [6.015, 9.513, 14.67], [9.316, 1.391, 16.108], [2.754, 6.405, 11.257], [10.102, 4.481, 7.778], [2.338, 2.895, 5.894], [8.829, 1.573, 12.04], [3.547, 6.616, 9.85], [9.298, 5.834, 9.493], [3.351, 7.867, 7.489], [0.69, 3.065, 5.762], [9.98, 10.101, 7.265], [4.397, 5.188, 6.004], [5.339, 9.451, 10.486], [5.922, 9.058, 9.01], [6.32, 6.173, 13.025], [5.934, 4.643, 5.801], [2.359, 10.478, 5.738], [3.961, 5.355, 7.573], [3.424, 9.337, 5.316], [2.252, 0.192, 7.37], [2.692, 1.472, 5.144], [4.458, 0.77, 8.579], [8.807, 7.499, 6.463], [10.143, 7.243, 7.326], [4.354, 6.725, 5.389], [1.319, 9.952, 11.579], [0.32, 2.981, 10.922], [8.492, 3.25, 9.929], [9.003, 0.622, 8.046], [7.481, 0.161, 7.617], [2.267, 8.57, 13.62], [3.805, 4.756, 23.132], [4.955, 3.005, 23.557], [8.064, 8.264, 19.39], [5.405, 2.983, 18.202], [0.114, 6.529, 18.099], [0.162, 9.954, 18.1], [10.205, 3.015, 23.561], [1.409, 10.001, 19.896], [3.934, 6.44, 19.634], [1.379, 3.106, 19.856], [2.513, 3.013, 23.508], [3.995, 4.782, 17.709], [5.275, 4.757, 21.743], [7.946, 1.531, 15.307], [3.203, 5.035, 15.075], [5.274, 8.258, 21.741], [10.201, 10.014, 23.556], [5.391, 9.919, 18.179], [7.759, 10.012, 23.506], [7.801, 8.262, 21.549], [5.276, 1.26, 21.738], [3.991, 1.202, 17.623], [2.51, 10.01, 23.504], [9.414, 8.198, 17.629], [1.382, 6.44, 19.779], [2.554, 1.265, 21.549], [9.159, 3.008, 19.708], [2.552, 8.264, 21.544], [6.653, 2.969, 19.914], [4.952, 10.009, 23.554], [4.95, 6.507, 23.556], [6.705, 6.55, 19.878], [5.421, 6.556, 18.16], [1.14, 10.015, 22.031], [2.679, 1.241, 19.417], [7.803, 4.761, 21.551], [10.201, 6.511, 23.557], [5.129, 3.275, 16.13], [7.758, 6.515, 23.507], [6.646, 8.257, 17.956], [6.394, 3.009, 22.031], [7.931, 1.278, 19.46], [1.143, 3.015, 22.033], [4.113, 8.209, 17.855], [9.226, 6.593, 19.624], [7.805, 1.264, 21.55], [6.677, 9.985, 19.884], [7.762, 3.012, 23.508], [2.724, 4.761, 19.371], [3.803, 8.258, 23.129], [9.053, 8.262, 23.134], [8.042, 4.806, 19.448], [6.389, 6.509, 22.032], [9.056, 4.761, 23.135], [2.509, 6.514, 23.5], [3.808, 1.258, 23.132], [1.427, 8.326, 18.016], [0.029, 3.084, 18.234], [6.391, 10.01, 22.031], [0.024, 8.264, 21.744], [1.171, 1.268, 18.089], [5.322, 6.133, 16.137], [6.476, 1.236, 18.036], [3.885, 2.975, 19.536], [9.057, 1.264, 23.136], [2.82, 8.255, 19.459], [0.026, 1.268, 21.745], [2.554, 4.759, 21.547], [1.138, 6.513, 22.028], [1.374, 4.725, 17.718], [3.921, 10.063, 19.594], [0.024, 4.763, 21.742], [3.803, 3.179, 12.21], [6.55, 4.712, 18.113], [10.04, -0.075, 16.058], [3.279, 1.199, 12.161], [3.766, 1.1, 15.555], [8.809, 6.342, 14.896], [9.406, 4.825, 17.898], [6.069, 0.424, 10.811], [5.965, 1.876, 9.415], [0.864, 7.16, 15.836], [10.255, 2.737, 16.032], [9.098, 1.488, 17.746], [5.693, 0.363, 13.84], [2.406, 10.051, 15.935], [9.422, 8.368, 15.166], [5.273, 9.916, 16.097], [8.402, 5.789, 13.079], [2.686, 8.04, 15.53], [5.33, 3.099, 13.471], [8.113, 3.905, 13.623], [1.308, 4.108, 15.162], [1.74, 3.27, 13.22], [7.115, 2.063, 13.461]]}, "run_times": ["melt and quench of 2 cells with the learned potential PET-MAD, 64 runs (167 atoms): 2,198 to 5,566 s each on 4 vCPUs (AMD EPYC, Intel Xeon).", "r²SCAN relaxation, 126 runs (167 atoms): 464 to 2,508 s each on 16 vCPUs (AMD EPYC, Intel Xeon).", "HSE06 single point, 4 runs (167 atoms): 649 to 1,400 s each on 16 vCPUs (AMD EPYC, Intel Xeon)."]}